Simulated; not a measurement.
{"formula": "Hf3IrN", "space_group": "Cmcm", "property": "relaxed structure and formation energy", "method": {"name": "r²SCAN", "program": "dft", "known_error": "On compounds other than oxides and halides in our tests, it missed measured formation enthalpies by 0.06 eV per atom and volumes by 1.6% on average. Its competing phases and elements may have used any of our builds. Put on one zero, their energies agreed within 0.13 meV per atom in nine of ten, but about one magnetic run in fifty ended in another state."}, "notes": ["A learned potential took the relaxation's first steps, and DFT finished it. No distortion of lower symmetry was looked for, except any that an order of spins or orbitals brings, so the crystal may be unstable against one.", "The values with spin–orbit coupling rest on a further run, with no atom moved. All the others leave it out.", "The hull is built from a list of measured and predicted phases of these elements, in the same method. Most of those were relaxed by a learned potential and then loosely by DFT, which in a few left the potential's cell as it was.", "In our tests the cohesive energies of 22 transition metals missed by 0.4 eV per atom on average, and a compound carries its elements' errors in proportion.", "The states at the Fermi level are averaged over about 0.1 eV.", "A label such as Hf1 counts that element's sites, in the structure's order.", "The formation energy is relative to hcp Hf, fcc Ir and N₂ molecules.", "Our list of phases has no other structure of this formula, so none was compared."], "structure": {"cell": {"a": 3.237, "b": 11.522, "c": 8.749}, "sites": [["Hf", "4c", 0, 0.0535, 0.25], ["Hf", "8f", 0, 0.3693, 0.0575], ["Ir", "4c", 0, 0.745, 0.25], ["N", "4a", 0, 0, 0]], "relaxed_in": "r²SCAN", "before_relaxation": {"source": "a calculated one from the Alexandria database", "space_group": "Cmcm", "cell": {"a": 3.265, "b": 11.49, "c": 8.787}, "sites": [["Hf", "4c", 0, 0.0539, 0.25], ["Hf", "8f", 0, 0.3691, 0.0569], ["Ir", "4c", 0, 0.7452, 0.25], ["N", "4a", 0, 0, 0]]}}, "values": {"formation_energy_eV_per_atom": -1.309, "energy_above_hull_meV_per_atom": 0, "cohesive_energy_eV_per_atom": 7.51, "band_gap_eV": 0.0, "states_at_fermi_level_per_eV_per_atom": 0.38, "unenhanced_sommerfeld_coefficient_mJ_per_K2_per_mol_of_atoms": 0.89, "density_g_per_cm3": 15.1, "volume_Å3_per_atom": 16.31, "magnetic_order": "none", "formation_energy_with_spin_orbit_eV_per_atom": -1.316, "band_gap_with_spin_orbit_eV": 0.0, "states_at_fermi_level_with_spin_orbit_per_eV_per_atom": 0.36, "dimensions_of_bonding": 3, "is_polar": false, "nearest_neighbours_Å": {"Hf–N": 2.27, "Hf–Ir": 2.74}, "neighbours": {"Hf1": "2 N at 2.27 Å (149° apart), 2 Ir at 2.74 Å and 10 Hf (4 at 3.16, 2 at 3.24 and 4 at 3.26 Å)", "Hf2": "2 N at 2.27 Å (91° apart), 3 Ir (2 at 2.74 and 1 at 3.00 Å) and 10 Hf at 3.16 to 3.37 Å", "Ir": "8 Hf (6 at 2.74 and 2 at 3.00 Å) and 2 Ir at 3.24 Å", "N": "6 Hf at 2.27 Å [NHf₆ octahedron]"}, "lowest_mixture_of_other_formulas": [{"formula": "Hf4Ir2N", "space_group": "Fd-3m", "share_of_atoms": 0.7, "formation_energy_eV_per_atom": -1.274, "structure_is_by_analogy": true}, {"formula": "Hf3N2", "space_group": "R-3m", "share_of_atoms": 0.167, "formation_energy_eV_per_atom": -1.608, "structure_is_from": "the Materials Project"}, {"formula": "Hf3N", "space_group": "P6_322", "share_of_atoms": 0.133, "formation_energy_eV_per_atom": -1.051, "structure_is_from": "Alexandria"}], "energy_above_that_mixture_meV_per_atom": -8}, "notes_on_the_results": {"notes": ["The relaxed crystal is itself among the listed phases, one from Alexandria.", "No lower state came from starting with parallel or opposed spins."]}, "run_times": {"relaxation_and_ground_state": ["The learned potential PET-MAD, first guess at the structure, which DFT may not use (10 atoms): 18 s on 4 vCPUs (AMD EPYC).", "r²SCAN single point, 8 runs (10 atoms): from 13 s (180 k-points, light settings) to 50 s (180 k-points, spin-polarised, light settings) on 4 vCPUs (AMD EPYC), summing to 3.6 min.", "r²SCAN single point, 4 runs (20 atoms, 96 k-points, spin-polarised, light settings): 23 to 46 s each on 16 vCPUs, summing to 2.1 min.", "r²SCAN relaxation, 2 runs (10 atoms): 17 s (288 k-points, 8 steps) and 23 s (600 k-points, 5 steps) on 16 vCPUs (AMD EPYC).", "r²SCAN single point with band energies (10 atoms, 288 k-points, bands at 238 k-points): 17 s on 16 vCPUs (AMD EPYC).", "r²SCAN single point with density of states (10 atoms, 108 k-points, 864-point k-mesh for the density of states): 13 s on 16 vCPUs (AMD EPYC).", "r²SCAN+SOC single point with density of states (10 atoms, 108 k-points, 864-point k-mesh for the density of states): 43 s on 16 vCPUs (AMD EPYC).", "Together these used 79 vCPU-minutes."]}}